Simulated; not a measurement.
{"formula": "WCo2", "space_group": "P6_3/mmc", "property": "magnetic ground state among collinear orders", "method": {"name": "r²SCAN", "program": "dft", "known_error": "On metals of V to Ni other than oxides and halides in our tests, it told rightly whether a magnet has a net moment or is an antiferromagnet in 82 of 96, made strong magnets' net moments 14% too large on average, and gave moments to 13 of 22 that have no magnetic order. Its competing phases and elements may have used any of our builds. Put on one zero, their energies agreed within 0.13 meV per atom in nine of ten, but about one magnetic run in fifty ended in another state."}, "notes": ["The moments are spins alone, and a site's is that within a sphere whose radius is about 0.4 of its atom's shortest bond.", "A label such as Co1 counts that element's sites, in the structure's order.", "The values with spin–orbit coupling rest on a further run, with no atom moved and the spins started along c. All the others leave it out.", "Moments that are too large can reverse the polarisation's sign, as they do in iron.", "r²SCAN puts the magnetic metals Cr, Fe and Co too low in energy beside many of their compounds, so one that has been made can seem unstable, most of all where that element is among its competing phases.", "In our tests r²SCAN made most magnetic metals' net moments too large, a few by over half. A weak moment can be several times too large, and even a large one may not be real."], "caution": "Some of these results are doubtful; see the notes after them.", "values": {"magnetic_order": "ferromagnetic", "kind_of_order_is_decided_in_this_method": true, "net_moment_μB_per_formula_unit": 3.45, "magnetisation_T": 1.1, "site_moments_μB": {"W": 0.14, "Co1": 1.74, "Co2": 1.76}, "spin_polarisation_at_fermi_level_percent": -25, "with_spin_orbit": {"sizes_of_spin_moments_μB": {"Co": 1.75}, "net_spin_moment_μB_per_formula_unit": 3.44}, "without_it_on_the_same_k_points": {"sizes_of_spin_moments_μB": {"Co": 1.75}, "net_spin_moment_μB_per_formula_unit": 3.44}, "list_of_orders": [{"order": "parallel spins", "energy_meV_per_magnetic_atom": 0}, {"order": "spins opposed in none of the Co2–Co2 pairs at 2.29 Å and all of the Co1–Co2 pairs at 2.36 Å", "energy_meV_per_magnetic_atom": 109}, {"order": "spins opposed in none of the Co2–Co2 pairs at 2.29 Å and 1/3 of the Co1–Co2 pairs at 2.36 Å", "energy_meV_per_magnetic_atom": 112}]}, "structure": {"cell": {"a": 4.69, "c": 7.662}, "sites": [["W", "4f", "1/3", "2/3", 0.062], ["Co", "2a", 0, 0, 0], ["Co", "6h", 0.8295, 0.659, 0.25]], "relaxed_in": "r²SCAN", "starting_structure": "a calculated one from the Open Quantum Materials Database"}, "ground_state": {"method": "r²SCAN", "program": "dft", "energy_above_hull_meV_per_atom": 79}, "notes_on_the_results": {"notes": ["By their coarse meshes of k-points, the list's energies can be several meV off.", "The polarisation is averaged over about 0.1 eV, and is negative since it favours the minority spin.", "This is the lowest state found from 11 collinear starts. The list's distances and energies, per Co, are from rougher runs with fewer k-points, on the structure relaxed from parallel spins. With the two compared states relaxed and with the full k-points, the best other state lies 75 meV per Co higher. The list leaves out further states, from +115 up.", "The best other state, which lay at +109 meV per Co in the rougher runs, has relaxed into a structure that differs from the ground state's by a strain of up to 3.8% and shifts of up to 0.03 Å. A start with parallel spins that is relaxed from there reaches no clearly lower form."]}}